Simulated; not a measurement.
{"formula": "K6Na3GaSb4", "space_group": "P6_3/mmc", "property": "point defect", "of": {"defect": "Sb vacancy", "site": ["Sb", "2a", 0, 0, 0]}, "method": {"name": "r²SCAN+rVV10 supercell at one k-point, searched from several starting structures in PBEsol, corrected for its size, and set against HSE06's band edges", "program": "VASP 6.6.1, with our DFT code for the band edges and the permittivity, and pydefect 0.10.1 for the correction", "known_error": "Seven anion vacancies' levels were 0.6 eV from measured ones on average; formation energies were 0.5 eV off for Schottky and Frenkel pairs, nearly all in halides, and a like calculation of neutral oxygen vacancies was 0.8 eV off."}, "notes": ["Charges from +3 to −3 were calculated, in a supercell of 56 atoms whose images lie 10.1 Å apart. There, at one mean-value k-point, away from Γ, VASP relaxed 19 defect structures with PBEsol, and then, with r²SCAN+rVV10, the best at each charge that the defect held. A relaxation stops, often at its first step in the second functional, once it is predicted to gain under 4 meV more in the first or 8 meV in the second, and that gain is counted. One that runs out of steps may have up to 50 meV left. The size correction (after Kumagai and Oba) uses a static permittivity of 9.8 to 12.2 by axis. Of two sites it is on the one that is lowest at a charge of +3, by 0.17 eV in PBEsol. Its other charges were started only there, and on another site its levels may differ.", "The remaining notes are on the crystal's structure and ground state.", "Without spin–orbit coupling, a narrow gap in r²SCAN+rVV10 of a compound of Sb, Te, Hg or Tl can be too wide as well as too narrow."], "caution": "Some of these results are doubtful; see the notes after them.", "structure": {"cell": {"a": 10.103, "c": 10.422}, "sites": [["K", "12k", 0.208, 0.416, 0.5384], ["Na", "6h", 0.1153, 0.2306, 0.25], ["Ga", "2c", "1/3", "2/3", 0.25], ["Sb", "2a", 0, 0, 0], ["Sb", "6h", 0.482, 0.964, 0.25]], "relaxed_in": "r²SCAN+rVV10", "starting_structure": "a calculated one from the Materials Project"}, "values": {"host_band_gap_eV": 1.38, "stable_charges": [3, 2, 1, 0], "further_charges_may_be_stable": true, "transition_levels": [{"charges": "+3/+2", "above_valence_band_eV": 0.02, "below_conduction_band_eV": 1.36}, {"charges": "+2/+1", "above_valence_band_eV": 0.69, "below_conduction_band_eV": 0.69}, {"charges": "+1/0", "above_valence_band_eV": 1.35, "below_conduction_band_eV": 0.03, "kind": "shallow donor"}], "formation_energy_with_fermi_level_at_valence_band_top_eV": {"+3": 0.59, "+2": 0.61, "+1": 1.3, "0": 2.65, "-3": 7.31}, "formation_energy_with_fermi_level_in_mid_gap_eV": 1.99, "growth_for_these_energies": {"favours_the_defect": "most", "chemical_potentials_from_elements_at_0_K_eV": {"Sb": -1.19}, "in_equilibrium_with": ["solid K₂NaSb (structure by analogy)", "solid KNa₂Sb from the Materials Project", "solid KGa₃ from the Materials Project"]}, "opposite_growth": {"chemical_potentials_from_elements_at_0_K_eV": {"Sb": -0.4}, "in_equilibrium_with": ["solid K₂NaGaSb₂ from Alexandria", "solid KSb from the Materials Project", "solid Na₃Sb from the Materials Project"], "adds_to_formation_energy_eV": 0.79}, "unpaired_electrons": {"+3": 0, "+2": 1, "+1": 0}, "capture_of_a_carrier": {"charge_before": 1, "captures": "hole", "zero_phonon_line_eV": 0.69, "relaxation_energy_eV": 0.2, "mean_phonon_energy_meV": 17, "huang_rhys_factor": 11.6, "classical_barrier_to_nonradiative_capture_eV": 0.32, "emission_peak_if_radiative_eV": 0.5, "emission_width_at_300_K_eV": 0.24}}, "ground_state": {"method": "r²SCAN+rVV10", "program": "our DFT code", "energy_above_hull_meV_per_atom": 0, "magnetic_order": "none"}, "notes_on_the_results": {"notes": ["Aligned by the mean electrostatic potential, HSE06's valence-band top lies 0.16 eV below r²SCAN+rVV10's, and its conduction-band bottom 0.11 eV above r²SCAN+rVV10's, whose gap is 1.11 eV with the supercell's settings. These values leave out spin–orbit coupling, which narrows the ground state's gap by 0.07 eV. Unless it is said below, a deep level stays put while those edges move, so its depth changes by that edge's shift.", "The level (+1/0) is shallow: no deeper state of its electron was found by a search that began in PBEsol, and a hydrogen-like model with a calculated band mass of 0.28 free-electron masses binds it by roughly 0.03 eV.", "At a charge of +3, its 6 nearest Na (at first 3.30 Å away) move about 0.4 Å outwards, and its 6 nearest K (at first 3.66 Å away) move about 0.1 Å outwards. At a charge of +2, with one unpaired electron, its 6 nearest Na (at first 3.30 Å away) move about 0.3 Å outwards, and its 6 nearest K (at first 3.66 Å away) move about 0.05 Å outwards. At a charge of +1, its 6 nearest Na (at first 3.30 Å away) move about 0.15 Å outwards, and its 6 nearest K (at first 3.66 Å away) move about 0.05 Å outwards.", "At a charge of −3 it or the atoms near it can rearrange, but the best such structure that was found misses being stable by 0.53 eV where it comes nearest: its 6 nearest Na (at first 3.30 Å away) move about 0.2 Å outwards, and its 6 nearest K (at first 3.66 Å away) move about 0.05 Å outwards.", "At a charge of +1 the defect can capture a hole from the valence-band top, which frees 0.69 eV. The atoms then move, by 2.4 amu^½ Å in mass-weighted distance, and give 0.20 eV to phonons, so the emission peaks at 0.50 eV. Of that relaxation, 0.04 eV is the correction for the cell's size, mostly for the ions' polarisation beyond it. The motion and its forces are only those within the cell. By the forces that set off that motion, the phonons' mean energy is 17 meV, and so the Huang–Rhys factor is 12. That makes the band 0.14 eV wide at half its height in the cold, and 0.24 eV at 300 K. The two states' parabolas cross 0.32 eV up, which is the classical barrier to capture without light. Any error in HSE06's gap passes into these energies. Stiff modes rule the phonons' mean energy, so the Huang–Rhys factor is a lower bound. In our tests in GaN, this method's emission peaks were 0.15 to 0.9 eV too low.", "That near the valence-band top, and at so high a charge, (+3/+2) may not lie in the gap at all, given the error of the correction for the cell's size. No search was made for a distortion that traps its electron on the host's atoms, and one so light is taken to stay free.", "A separate search, for the crystal's doping limits, found this defect lower, with a formation energy at the valence-band top of 0.51 eV at a charge of +1, 3.28 eV at −1 and 6.57 eV at −3, though perhaps on another site. So a stable charge or a level may be missing or wrong here.", "With the Fermi level at the valence-band top, the formation energy is 4.25 eV at a charge of −1 and 5.79 eV at −2. By these runs those charges are never stable, and in a larger cell the defect may not keep them.", "The level (+3/+2) lies inside r²SCAN's own valence band, and would leave the gap if it moved with that edge to HSE06's."]}, "run_times": {"this_property": ["Our DFT code, r²SCAN single point (28 atoms, 3×3×3 k-mesh): 24 s on 4 vCPUs (AMD EPYC).", "Our DFT code, r²SCAN single point (28 atoms, 4×4×4 k-mesh): 7 s on 16 vCPUs (AMD EPYC).", "Our DFT code, r²SCAN single point with band energies, 3 runs (28 atoms, 3×3×3 k-mesh): from 12 s (bands at 6 k-points) to 18 s (bands at 18 k-points) on 16 vCPUs (AMD EPYC), summing to 45 s.", "Our DFT code, r²SCAN single point with band energies (28 atoms, 3×3×3 k-mesh, bands at 4 k-points): 36 s on 4 vCPUs (AMD EPYC).", "Our DFT code, HSE06 single point with band energies (28 atoms, 2×2×2 k-mesh, bands at 1 k-point): 2.2 min on 32 vCPUs (AMD EPYC).", "Our DFT code, r²SCAN DFPT Γ-point phonons, permittivity and Born charges with their ground state (28 atoms, 3×3×3 k-mesh, 4×4×4 k-mesh for the density and further k-points of its own for the field's response): 5.2 min on 16 vCPUs (AMD EPYC).", "pydefect, finite-size charge corrections, 25 runs: 2 to 3 s each on 4 vCPUs, summing to 59 s.", "Its runs, timed or not, include those on the perfect crystal, and any on an element, but not those behind its hull of competing phases."]}}